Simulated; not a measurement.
{"material": "amorphous Ta₉₀Ti₁₀ oxide", "family": "amorphous high-κ oxides", "design": {"base": "Ta", "second": "Ti", "second_percent": 10, "third": null, "third_percent": 0, "fourth": null, "fourth_percent": 0, "nitrogen": 0}, "nominal_atomic_percent": {"O": 71.01, "Ta": 26.09, "Ti": 2.9}, "method": "One cell of this glass, which learned potentials quenched from the melt and DFT then relaxed. One cell's values scatter about the glass's. Springs kept the hot anions from pairing. So fast a quench leaves more disorder than a real glass has, and the composition may really crystallise or unmix. VASP then calculated the cells in r²SCAN+rVV10 at one k-point, without spin. A cell counts as relaxed if no force is over 0.15 eV/Å. A learned potential proposes how the ions follow a strain or a field, and directions in which it slides are pinned. That can leave one cell's modulus a fifth too high. The moduli are Voigt's averages, an upper bound. Neighbours are counted within 1.32 times the cation's usual distance to its three nearest anions, and their means are over the cations. The mean bond length averages each kind of bond's median. The formation energy is from the elements' crystals and molecules, whose runs had their own cutoff and k-meshes, with no correction. The electrons' responses are plain r²SCAN's. The spectrum is of independent electrons on a finer mesh, with the empty bands raised by HSE06's shift. Tauc's line is fitted where α is 30,000 to 200,000 per cm, and no gap is given where it ends well below the cells' lowest transitions. The index is at 633 nm, from ε∞ in a finite field, with that spectrum's dispersion.", "check_against_measurements": {"summary": "Against measurements on dense films and bulk glasses of oxides and oxynitrides, this method's mean error, and its root-mean-square error in a change, were: density 1% low and 5% (45 cases); Young's modulus 18% low and 21% (29 cases); index 1% high and 3% (34 cases); dielectric constant κ 3% low and 37% (76 cases); Tauc gap 13% low and 23% (31 cases, and 1 with no value). Over amorphous materials of all sorts, they were 1% high and 2% for 50 bond lengths, and 1% high and 13% for 53 coordination numbers. No formation energy or thermal conductivity was compared.", "properties": {"density": {"bar": "met", "least_change_taken_as_resolved": "12%"}, "Young's modulus": {"bar": "missed, with an error in a change of 21% (23% among films), against a bar of 11% and 64% for predicting no change", "least_change_taken_as_resolved": "26%"}, "refractive index": {"bar": "missed, with an error in a change of 4.1% among films, against a bar of 3.5% and 19% for predicting no change", "least_change_taken_as_resolved": "7%"}, "dielectric constant κ": {"bar": "missed, with an error in a change of 37% (45% among films), against a bar of 15% and 90% for predicting no change", "least_change_taken_as_resolved": "57%"}, "Tauc gap": {"bar": "missed, with an error in a change of 23%, against a bar of 9% and 39% for predicting no change", "least_change_taken_as_resolved": "26%"}, "mean bond length": {"bar": "missed, with an error in a change of 2.7% among films, against a bar of 2% and 22% for predicting no change", "least_change_taken_as_resolved": "4%"}, "mean coordination number": {"bar": "missed, with an error in a change of 13% (15% among films), against a bar of 10% and 69% for predicting no change", "least_change_taken_as_resolved": "17%"}}}, "atoms_in_the_cell": {"O": 71, "Ta": 26, "Ti": 3}, "density_g_per_cm3": 7.017, "youngs_modulus_gpa": 96.703, "mean_coordination": 5.621, "mean_bond_length_angstrom": 1.953, "formation_energy_ev_per_atom": -3.05, "bulk_modulus_gpa": 74.371, "shear_modulus_gpa": 37.678, "failures": [], "structure_from_the_learned_potential": {"cubic_cell_side_angstrom": 11.342, "positions_angstrom": {"O": [[7.775, 4.664, 8.99], [1.348, 2.886, 6.689], [6.769, 7.604, 4.314], [4.018, 11.174, 10.519], [3.145, 4.884, 7.793], [3.885, 10.235, 4.282], [10.724, 5.933, 2.675], [10.929, 4.36, 11.153], [10.71, 0.842, 6.94], [2.248, 5.55, 3.329], [11.34, 9.685, 6.402], [4.137, 6.581, 1.458], [10.819, 8.787, 8.897], [7.518, 0.383, 6.61], [5.302, 9.329, 6.073], [11.033, 0.37, 9.625], [9.571, 10.704, 4.498], [6.963, 7.701, 0.039], [5.075, 1.453, 0.963], [4.409, 6.98, 6.978], [5.417, 9.185, 1.984], [1.088, 5.524, 6.081], [4.373, 4.927, 4.906], [7.064, 10.631, 0.349], [7.696, 2.965, 6.742], [6.841, 1.877, 4.546], [8.262, 5.511, 0.53], [10.772, 9.795, 0.477], [3.889, 9.539, 8.162], [1.422, 1.695, 11.339], [5.345, 0.396, 7.676], [5.855, 6.883, 9.19], [2.301, 11.12, 6.002], [5.727, 4.818, 10.933], [9.001, 5.635, 5.93], [1.816, 8.101, 10.155], [8.89, 6.853, 9.504], [0.999, 1.519, 4.322], [11.275, 3.88, 4.444], [4.558, 1.063, 5.436], [9.49, 1.152, 0.055], [4.104, 8.559, 10.918], [1.518, 10.473, 8.573], [3.407, 3.046, 0.215], [11.148, 0.879, 1.978], [4.271, 7.478, 3.905], [6.648, 5.54, 6.63], [1.353, 3.526, 9.408], [0.908, 10.052, 3.674], [0.909, 3.441, 1.865], [7.285, 1.051, 9.738], [8.121, 0.777, 2.301], [9.246, 8.202, 5.516], [8.972, 10.467, 8.388], [1.816, 10.685, 0.025], [7.197, 8.146, 7.241], [2.848, 0.509, 2.304], [1.614, 7.972, 1.625], [9.569, 3.436, 2.132], [0.422, 7.537, 4.542], [10.033, 8.614, 2.843], [5.024, 4.3, 2.405], [7.124, 2.871, 0.689], [6.27, 9.613, 9.322], [5.168, 3.252, 7.102], [9.714, 1.923, 4.488], [6.824, 10.395, 4.051], [0.243, 5.883, 8.654], [10.26, 3.684, 7.201], [10.668, 6.987, 0.26], [2.143, 5.51, 11.273]], "Ta": [[7.222, 11.086, 8.462], [1.433, 3.716, 11.25], [5.932, 9.16, 0.127], [10.967, 2.417, 6.002], [2.767, 7.228, 0.392], [5.4, 8.226, 7.912], [0.645, 5.717, 4.246], [8.089, 0.47, 4.112], [6.153, 1.805, 6.307], [10.683, 7.15, 9.66], [4.768, 5.055, 6.659], [7.718, 1.101, 0.418], [1.346, 4.513, 7.695], [10.664, 9.156, 4.72], [4.121, 10.821, 6.376], [9.903, 5.036, 1.222], [5.418, 9.046, 3.895], [7.781, 7.094, 5.791], [11.04, 2.461, 2.96], [11.289, 0.235, 0.114], [7.176, 5.926, 10.242], [10.907, 10.581, 8.042], [2.687, 9.801, 9.798], [2.121, 11.321, 4.056], [5.292, 3.453, 0.827], [3.243, 0.959, 0.515]], "Ti": [[8.447, 4.421, 7.255], [11.092, 8.339, 1.521], [4.043, 5.836, 3.222]]}}, "structure_relaxed_by_dft": {"cubic_cell_side_angstrom": 11.23, "positions_angstrom": {"O": [[7.877, 4.807, 8.894], [1.437, 3.094, 6.471], [6.792, 7.603, 4.171], [4.209, 10.693, 10.623], [3.021, 5.067, 7.776], [3.768, 10.08, 4.316], [10.508, 5.947, 2.651], [10.711, 4.106, 10.944], [10.801, 0.924, 6.891], [2.204, 5.416, 3.324], [0.092, 9.549, 6.305], [4.099, 6.38, 1.452], [10.681, 8.772, 8.748], [7.328, 0.394, 6.343], [5.355, 9.316, 5.988], [10.94, 0.214, 9.63], [9.348, 10.62, 4.645], [6.671, 7.674, 11.225], [5.172, 1.387, 0.827], [4.367, 7.024, 6.753], [5.137, 9.135, 1.935], [0.926, 5.763, 6.038], [4.27, 4.796, 4.924], [6.999, 10.479, 0.4], [7.6, 2.834, 6.954], [6.713, 2.097, 4.533], [8.145, 5.479, 0.591], [10.82, 9.411, 0.545], [3.882, 9.427, 8.048], [1.435, 1.553, 0.02], [5.266, 0.468, 7.624], [5.804, 6.734, 8.954], [2.234, 11.078, 5.997], [5.677, 4.814, 10.781], [8.879, 5.389, 5.69], [1.624, 7.956, 10.033], [8.816, 7.015, 9.667], [0.992, 1.62, 4.305], [11.137, 3.918, 4.337], [4.426, 1.091, 5.371], [9.398, 0.93, 0.154], [4.013, 8.195, 10.62], [1.589, 10.389, 8.492], [3.397, 2.907, 0.177], [11.079, 0.8, 2.019], [4.28, 7.33, 3.882], [6.589, 5.468, 6.521], [1.308, 3.423, 9.19], [0.865, 10.111, 3.658], [0.808, 3.442, 1.795], [7.244, 1.019, 9.643], [7.98, 0.886, 2.381], [9.371, 7.894, 5.44], [8.926, 10.488, 8.094], [1.922, 10.505, 0.031], [7.246, 8.024, 7.077], [2.93, 0.592, 2.32], [1.695, 7.841, 1.595], [9.391, 3.382, 2.134], [0.475, 7.634, 3.959], [9.754, 8.727, 2.8], [5.025, 4.174, 2.41], [7.125, 2.904, 0.61], [6.284, 9.528, 9.126], [5.032, 3.292, 7.194], [9.603, 1.941, 4.501], [6.647, 10.392, 3.912], [0.106, 5.875, 8.651], [10.258, 3.727, 7.17], [10.659, 6.748, 0.376], [2.071, 5.305, 11.12]], "Ta": [[7.17, 11.029, 8.296], [1.35, 3.52, 11.056], [5.681, 9.206, 0.111], [10.94, 2.477, 5.911], [2.743, 7.0, 0.361], [5.454, 8.15, 7.768], [0.612, 5.734, 4.207], [7.896, 0.57, 4.219], [5.977, 1.91, 6.264], [10.657, 7.231, 9.708], [4.675, 5.094, 6.659], [7.618, 1.072, 0.485], [1.237, 4.601, 7.632], [10.524, 9.161, 4.643], [4.055, 10.708, 6.357], [9.806, 4.94, 1.141], [5.345, 8.957, 3.849], [7.77, 6.944, 5.621], [10.867, 2.435, 2.91], [11.171, 11.205, 0.231], [7.141, 6.002, 10.181], [10.887, 10.515, 7.932], [2.67, 9.554, 9.713], [2.13, 0.082, 4.069], [5.282, 3.43, 0.765], [3.292, 0.863, 0.524]], "Ti": [[8.391, 4.357, 7.194], [11.004, 7.914, 1.904], [4.019, 5.681, 3.216]]}}, "run_times": ["melt and quench on the learned potential PET-MAD-S 1.6 (with VASP's single points, to correct its pressure), 6 runs (100 atoms): 4,305 to 9,550 s each on 4 vCPUs (AMD EPYC, Intel Xeon).", "r²SCAN+rVV10 relaxation in VASP, 6 runs (100 atoms): 669 to 3,731 s each on 16 vCPUs (AMD EPYC, Intel Xeon).", "r²SCAN response to a field in VASP, 4 runs (100 atoms): 1,489 to 3,689 s each on 16 vCPUs (AMD EPYC, Intel Xeon).", "r²SCAN+rVV10 force constants in VASP, 4 runs (100 atoms): 542 to 1,099 s each on 16 vCPUs (AMD EPYC, Intel Xeon).", "r²SCAN+rVV10 elastic constants in VASP, 6 runs (100 atoms): 961 to 2,087 s each on 16 vCPUs (AMD EPYC, Intel Xeon).", "HSE06 levels in VASP, 4 runs (100 atoms): 225 to 354 s each on 16 vCPUs (AMD EPYC, Intel Xeon).", "r²SCAN optical spectrum in VASP, 4 runs (100 atoms): 628 to 964 s each on 16 vCPUs (AMD EPYC, Intel Xeon)."]}